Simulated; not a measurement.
{"formula": "FeInGaF6", "space_group": "C2", "property": "effective masses", "method": {"name": "r²SCAN+U without spin–orbit coupling or phonons, as the bare bands' conductivity masses, averaged over each edge's carriers at 300 K", "program": "The DFT code and BoltzTraP2 26.3.1"}, "notes": ["A carrier's mass is the harmonic mean over directions.", "The distance to the next band is the least at one k-point, among the states within 0.1 eV of the edge.", "A density-of-states mass is that of one band with both spins which would hold as many carriers.", "Spin–orbit coupling on its heavy atoms can change the masses markedly.", "The moments are held in their order, which a real crystal may have lost at 300 K. Another order, even of nearly the same energy, can halve or double a heavy mass.", "Values are capped at 50 mₑ. A heavier mass is only rough, and the interpolation's noise can make it far too light.", "These masses can depend strongly on the U, and with the same U two codes differed by a quarter in one of our tests. Real carriers in such a crystal may hop as small polarons, which are left out.", "Coordinates of k are in the reciprocal axes of the conventional cell.", "The remaining notes are on the crystal's structure and ground state.", "The crystal's structure is within 0.1 Å of space group P312.", "In our tests on five chlorides and bromides, the gap in r²SCAN with a U was up to 1.5 eV too narrow. We have tested no fluoride, whose gap may be several eV too narrow.", "r²SCAN+U can choose the wrong magnetic order, or give one to a crystal that really has none.", "With a U, an order of the d orbitals can distort a crystal far more than it really does."], "caution": "Some of these results are doubtful; see the notes after them.", "values": {"electron_mass_mₑ": 0.52, "electron_masses_by_direction_mₑ": {"along c": 0.42, "along b": 0.59, "along a": 0.6}, "electron_density_of_states_mass_mₑ": 0.33, "effective_density_of_conduction_states_at_300_K_per_cm3": 4.8e+18, "conduction_bottom_at": "zone-boundary point k = (0, 0, 0.5)", "distance_to_the_next_conduction_band_of_its_spin_eV": 2.12, "distance_to_the_conduction_bottom_of_the_other_spin_eV": 0.12, "hole_mass_mₑ": "over 50", "hole_masses_by_direction_mₑ": {"along a": 30, "along b": "over 50", "along c": "over 50"}, "hole_density_of_states_mass_mₑ": 22, "effective_density_of_valence_states_at_300_K_per_cm3": 2.6e+21, "valence_top_at": "near k = (0.58, 0.04, −0.21)", "distance_to_the_next_valence_band_of_its_spin_eV": 0.77, "distance_to_the_valence_top_of_the_other_spin_eV": 0.68}, "structure": {"cell": {"a": 5.357, "b": 9.316, "c": 5.87, "beta": 90.08}, "sites": [["Fe", "2a", 0, 0, 0], ["In", "2b", 0, 0.6645, 0.5], ["Ga", "2a", 0, 0.3333, 0], ["F", "4c", 0.121, 0.1781, 0.8196], ["F", "4c", 0.1656, 0.47, 0.8154], ["F", "4c", 0.2027, 0.8473, 0.8228]], "relaxed_in": "r²SCAN+U (U = 2.5 eV on Fe)", "starting_structure": "a calculated one from the Alexandria database"}, "ground_state": {"method": "r²SCAN+U", "program": "dft", "energy_above_hull_meV_per_atom": 37, "magnetic_order": "ferromagnetic", "kind_of_order_is_decided_in_this_method": false}, "notes_on_the_results": {"notes": ["Holes, whose edge lies at a point near k = (0.58, 0.04, −0.21): 30.0 mₑ along a, 110 along b and 550 along c, with a harmonic mean of 67. Their density-of-states mass, that of one band with both spins which would hold as many carriers as all their valleys do, is 22.1 mₑ. At the edge's own wavevector, the next band of its spin lies 1.14 eV lower. Among the states within 0.1 eV of the edge, that vertical distance falls to about 0.77 eV. The other spin's edge lies about 0.68 eV lower.", "The remaining notes are on the crystal's structure and ground state.", "The crystal's relaxation began in space group P312 with 9 atoms in the primitive cell, and didn't keep that symmetry.", "The magnetic order is undecided, since the lowest states are too close to rank with confidence.", "The gap depends on the order: in r²SCAN+U and on the same k-points, another state, with opposed spins and no net moment, has a gap that is 0.06 eV wider."], "on_the_method": {"known_error": "We have no test on magnets or on bands as narrow as its holes', whose masses depend strongly on the functional and the U, and whose real carriers often hop as small polarons."}}, "run_times": {"this_property": ["r²SCAN+U single point with band energies, 6 runs (9 atoms, 288 k-points, spin-polarised): from 14 s (bands at 1 k-point) to 34 s (bands at 320 k-points) on 16 vCPUs (AMD EPYC), summing to 2.5 min.", "BoltzTraP2, band interpolation and Boltzmann transport (9 atoms, 4 bands, 331 irreducible k-points): 8 s on 4 vCPUs (AMD EPYC).", "Together these used 40 vCPU-minutes."]}}